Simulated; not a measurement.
{"material": "phosphorene on PbBi₂Te₄", "family": "stacked monolayers of unlike semiconductors", "design": {"first": "PbBi2Te4", "second": "phosphorene"}, "what": "The band offsets of one monolayer on another. The barrier for an electron is the second sheet's conduction edge less the first's, and for a hole the first's valence edge less the second's. Where a sheet's two faces are of different elements, the one named last faces the other sheet. A polar sheet's free structure may be given either way up. No sheet's stability was tested. Structures are Cartesian, in Å.", "method": "The programs are VASP 6.6.1 (our patched build r9) and our DFT code, both without spin polarisation. Each free sheet is relaxed in r²SCAN+rVV10 in VASP, within its structure type, after a rough relaxation in PBEsol. Its band edges against the vacuum are from HSE06 in VASP, plus a shift by spin–orbit coupling. Its r²SCAN edges, which are given for comparison, are also VASP's, without the coupling. For PbBi₂Te₄, the spin–orbit shift is the difference between HSE06's bands with and without the coupling, in our DFT code. That sheet's bands are then interpolated onto a finer k-mesh, with the help of r²SCAN's bands with the coupling, also from our DFT code. For phosphorene, the spin–orbit shift is from r²SCAN in VASP. A slightly strained common cell gives the spacing, the binding and the dipole that joining makes, which is added to the offsets. The stack is relaxed in r²SCAN+rVV10 in VASP, with no dipole correction, and then in our DFT code, with a dipole correction, to forces of 0.03 eV/Å. Its binding and dipole are from single points in r²SCAN+rVV10 in our DFT code, with a dipole correction and without spin–orbit coupling. The common cell stands for a twisted or incommensurate stack, on which the spacing and binding depend. The sheets' mixing of states and screening of each other are left out, as are excitons, and an alloy is one ordered cell. The check against measurements used only VASP, with spin–orbit shifts from r²SCAN, so the steps in our DFT code are untested against measurement.", "check_against_measurements": {"summary": "No barrier for electrons was scored against a measurement in this family. Five between dichalcogenides of Mo, W or Pt were missed by 0.07 eV on average (Baranowski 2017, Li 2021, Catanzaro 2023, Zhao 2024, Zhang 2025). The one that was found for another sheet, from MoS₂ into BN, is converted from two measurements for holes that disagree (Xing 2020, Huberich 2026), and the calculation is 1.3 eV under their mean. The barrier for holes failed its check, mostly through doubtful measurements that it missed by up to 2.8 eV, as from WSe₂ into SnS₂ (Zribi 2019). It was 0.4 to 0.5 eV too small into BN from three dichalcogenides (Ulstrup 2019, Sushko 2020, Magorrian 2022), and 0.4 too large from MoSe₂ into PbI₂ (Xiao 2020). From WS₂ into GaS it is 0.97 eV, against 0.58 for stoichiometric GaS and 0.92 for a sulphur-poor film (Lu 2021). The least change below is a guess from those misses. No binding energy was checked.", "properties": {"barrier for electrons": {"bar": "unchecked", "least_change_taken_as_resolved": "0.6 eV"}}, "failed": {"barrier for holes": "an error in a change of 1.12 eV, against a bar of 0.35 and 1.07 for predicting no change, mostly through three doubtful measurements among nine"}}, "caution": "Some of these results are doubtful; see the notes after them.", "first": {"name": "PbBi2Te4", "formula": "PbBi2Te4", "structure_type": "seven planes, like GeBi₂Te₄", "edges_against_the_facing_vacuum_eV": {"r2SCAN": {"valence": -5.625, "conduction": -4.274}, "HSE06": {"valence": -5.757, "conduction": -4.276}, "HSE06_with_spin_orbit_shift": {"valence": -5.534, "conduction": -5.085}}, "edges_in_this_cell's_zone": ["0.12 Å⁻¹ from Γ", "Γ"], "gap_eV": 0.449, "least_direct_gap_eV": 0.602, "vacuum_rise_from_far_to_facing_side_eV": 0.0, "before_relaxing": {"symbols": ["Bi", "Te", "Te", "Pb", "Te", "Bi", "Te"], "cell": [[4.467684, -0.0, 0.0], [-2.233842, 3.869128, 0.0], [0.0, 0.0, 25.323528]], "positions": [[0.0, -0.0, 16.65275], [0.0, 2.579418, 14.619537], [2.233842, 1.289709, 18.323528], [2.233842, 1.289709, 12.661764], [0.0, 0.0, 10.703991], [0.0, 2.579418, 8.670778], [2.233842, 1.289709, 7.0]]}, "relaxed": {"symbols": ["Bi", "Te", "Te", "Pb", "Te", "Bi", "Te"], "cell": [[4.429005, 0.0, 0.0], [-2.214503, 3.835631, 0.0], [0.0, 0.0, 25.330709]], "positions": [[2.214503, 3.835631, 16.651741], [0.0, 2.557087, 14.618971], [2.214503, 1.278544, 18.330709], [2.214503, 1.278544, 12.665354], [4.429005, 0.0, 10.711737], [0.0, 2.557087, 8.678968], [2.214503, 1.278544, 7.0]]}}, "second": {"name": "phosphorene", "formula": "P", "structure_type": "puckered, like black phosphorus", "edges_against_the_facing_vacuum_eV": {"r2SCAN": {"valence": -5.189, "conduction": -4.121}, "HSE06": {"valence": -5.442, "conduction": -3.887}, "HSE06_with_spin_orbit_shift": {"valence": -5.441, "conduction": -3.887}}, "edges_in_this_cell's_zone": ["0.09 Å⁻¹ from Γ", "Γ"], "gap_eV": 1.554, "least_direct_gap_eV": 1.555, "vacuum_rise_from_far_to_facing_side_eV": 0.0, "before_relaxing": {"symbols": ["P", "P", "P", "P"], "cell": [[3.2956, 0.0, 0.0], [0.0, 4.5368, 0.0], [0.0, 0.0, 16.0972]], "positions": [[0.0, 0.362944, 9.0972], [1.6478, 1.905456, 9.0972], [1.6478, 2.631344, 7.0], [0.0, -0.362944, 7.0]]}, "relaxed": {"symbols": ["P", "P", "P", "P"], "cell": [[3.280529, 0.0, 0.0], [0.0, 4.582374, 0.0], [0.0, 0.0, 16.082284]], "positions": [[0.0, 0.414175, 9.082284], [1.640265, 1.877012, 9.082284], [1.640265, 2.705361, 7.0], [0.0, 4.168199, 7.0]]}}, "alignment": "type II, with electrons in PbBi₂Te₄ and holes in phosphorene, 0.30 eV apart", "barriers_from_first_into_second_eV": {"electron": 1.25, "hole": -0.145}, "stack": {"principal_strains": [[0.022, -0.0228], [0.0244, -0.0207]], "spacing_A": 3.473, "rigid_binding_meV_per_A2": 16.32, "rise_of_second_sheet_by_the_dipole_eV": 0.052, "before_relaxing": {"symbols": ["Bi", "Te", "Te", "Pb", "Te", "Bi", "Te", "Bi", "Te", "Te", "Pb", "Te", "Bi", "Te", "Bi", "Te", "Te", "Pb", "Te", "Bi", "Te", "Bi", "Te", "Te", "Pb", "Te", "Bi", "Te", "Bi", "Te", "Te", "Pb", "Te", "Bi", "Te", "Bi", "Te", "Te", "Pb", "Te", "Bi", "Te", "Bi", "Te", "Te", "Pb", "Te", "Bi", "Te", "Bi", "Te", "Te", "Pb", "Te", "Bi", "Te", "P", "P", "P", "P", "P", "P", "P", "P", "P", "P", "P", "P", "P", "P", "P", "P", "P", "P", "P", "P", "P", "P", "P", "P", "P", "P", "P", "P", "P", "P", "P", "P", "P", "P", "P", "P"], "cell": [[7.83881, 0.0, 0.0], [-0.100575, 17.31585, 0.0], [0.0, 0.0, 30.913993]], "positions": [[3.856545, 10.822406, 16.651741], [5.150442, 12.986888, 14.618971], [2.537505, 12.986887, 18.330709], [2.537505, 12.986887, 12.665354], [-0.075432, 12.986887, 10.711737], [5.150442, 12.986888, 8.678968], [2.537505, 12.986887, 7.0], [-0.050289, 8.657924, 16.651741], [1.243608, 10.822406, 14.618971], [6.469482, 10.822406, 18.330709], [6.469482, 10.822406, 12.665354], [3.856546, 10.822406, 10.711737], [1.243608, 10.822406, 8.678968], [6.469482, 10.822406, 7.0], [3.881689, 6.493443, 16.651741], [5.175585, 8.657925, 14.618971], [2.562649, 8.657924, 18.330709], [2.562649, 8.657924, 12.665354], [-0.050288, 8.657925, 10.711737], [5.175585, 8.657925, 8.678968], [2.562649, 8.657924, 7.0], [-0.025145, 4.328962, 16.651741], [1.268752, 6.493444, 14.618971], [6.494626, 6.493443, 18.330709], [6.494626, 6.493443, 12.665354], [3.881689, 6.493444, 10.711737], [1.268752, 6.493444, 8.678968], [6.494626, 6.493443, 7.0], [3.906832, 2.164481, 16.651741], [5.200729, 4.328963, 14.618971], [2.587793, 4.328962, 18.330709], [2.587793, 4.328962, 12.665354], [-0.025144, 4.328962, 10.711737], [5.200729, 4.328963, 8.678968], [2.587793, 4.328962, 7.0], [-1e-06, -0.0, 16.651741], [1.293896, 2.164481, 14.618971], [6.51977, 2.164481, 18.330709], [6.51977, 2.164481, 12.665354], [3.906833, 2.164481, 10.711737], [1.293896, 2.164481, 8.678968], [6.51977, 2.164481, 7.0], [3.831401, 15.151368, 16.651741], [5.225873, 0.0, 14.618971], [2.612936, -1e-06, 18.330709], [2.612936, -1e-06, 12.665354], [0.0, 0.0, 10.711737], [5.225873, 0.0, 8.678968], [2.612936, -1e-06, 7.0], [-0.075432, 12.986887, 16.651741], [1.218464, 15.151369, 14.618971], [6.444338, 15.151368, 18.330709], [6.444338, 15.151368, 12.665354], [3.831402, 15.151369, 10.711737], [1.218464, 15.151369, 8.678968], [6.444338, 15.151368, 7.0], [5.29055, 1.746187, 21.831709], [3.151497, 1.479788, 21.831709], [2.683201, 0.784197, 23.913993], [3.067685, 15.909663, 23.913993], [5.257025, 7.518137, 21.831709], [3.117972, 7.251738, 21.831709], [2.649676, 6.556147, 23.913993], [3.134735, 4.365763, 23.913993], [2.666438, 3.670171, 21.831709], [0.527386, 3.403771, 21.831709], [7.897899, 2.70818, 23.913993], [0.544149, 0.517796, 23.913993], [7.814086, 17.138054, 21.831709], [5.675034, 16.871655, 21.831709], [5.206737, 16.176063, 23.913993], [5.691797, 13.985679, 23.913993], [5.2235, 13.290087, 21.831709], [3.084447, 13.023688, 21.831709], [2.616151, 12.328097, 23.913993], [3.10121, 10.137713, 23.913993], [2.632913, 9.442121, 21.831709], [0.49386, 9.175721, 21.831709], [7.864374, 8.48013, 23.913993], [0.510623, 6.289746, 23.913993], [7.881137, 5.594154, 21.831709], [5.742084, 5.327755, 21.831709], [5.273788, 4.632163, 23.913993], [5.758847, 2.441779, 23.913993], [2.599388, 15.214071, 21.831709], [0.460335, 14.947671, 21.831709], [7.830849, 14.25208, 23.913993], [0.477098, 12.061696, 23.913993], [7.847612, 11.366104, 21.831709], [5.708559, 11.099705, 21.831709], [5.240262, 10.404113, 23.913993], [5.725322, 8.213729, 23.913993]]}, "relaxed": {"symbols": ["Bi", "Te", "Te", "Pb", "Te", "Bi", "Te", "Bi", "Te", "Te", "Pb", "Te", "Bi", "Te", "Bi", "Te", "Te", "Pb", "Te", "Bi", "Te", "Bi", "Te", "Te", "Pb", "Te", "Bi", "Te", "Bi", "Te", "Te", "Pb", "Te", "Bi", "Te", "Bi", "Te", "Te", "Pb", "Te", "Bi", "Te", "Bi", "Te", "Te", "Pb", "Te", "Bi", "Te", "Bi", "Te", "Te", "Pb", "Te", "Bi", "Te", "P", "P", "P", "P", "P", "P", "P", "P", "P", "P", "P", "P", "P", "P", "P", "P", "P", "P", "P", "P", "P", "P", "P", "P", "P", "P", "P", "P", "P", "P", "P", "P", "P", "P", "P", "P"], "cell": [[7.83881, 0.0, 0.0], [-0.100575, 17.31585, 0.0], [0.0, 0.0, 30.948084]], "positions": [[3.781463, 10.840549, 16.654351], [5.12777, 13.012957, 14.627541], [2.423555, 12.998102, 18.339169], [2.562849, 13.021507, 12.671232], [-0.008674, 13.028039, 10.714867], [5.275466, 13.033637, 8.678818], [2.690646, 13.036629, 7.003355], [-0.117587, 8.671232, 16.646428], [1.226958, 10.847654, 14.628806], [6.374028, 10.829741, 18.328905], [6.492442, 10.857754, 12.668771], [3.925385, 10.863323, 10.712107], [1.365602, 10.867242, 8.677804], [6.621105, 10.872342, 7.003572], [3.821706, 6.505106, 16.653669], [5.157212, 8.684668, 14.624712], [2.460141, 8.662418, 18.326399], [2.5869, 8.688828, 12.666455], [0.016096, 8.694726, 10.714676], [5.298387, 8.702601, 8.680595], [2.713749, 8.705999, 7.00504], [7.755112, 4.342403, 16.662618], [1.260888, 6.516799, 14.621497], [6.401838, 6.507723, 18.339726], [6.521823, 6.519082, 12.673911], [3.951996, 6.529414, 10.716747], [1.393162, 6.536298, 8.681919], [6.648569, 6.541971, 7.006438], [3.847306, 2.173195, 16.694162], [5.186188, 4.345489, 14.63588], [2.484016, 4.356228, 18.350911], [2.620938, 4.352205, 12.679095], [0.04691, 4.363151, 10.719397], [5.329371, 4.37291, 8.684316], [2.744704, 4.376514, 7.007967], [7.672979, 17.328191, 16.685834], [1.290478, 2.186176, 14.644605], [6.443194, 2.183455, 18.365257], [6.558391, 2.191664, 12.683652], [3.985077, 2.199229, 10.719582], [1.425006, 2.207781, 8.68466], [6.679802, 2.213835, 7.008472], [3.757027, 15.173535, 16.677454], [5.213381, 0.028348, 14.647676], [2.41594, 17.318796, 18.373715], [2.54831, 17.346922, 12.679445], [0.074992, 0.036413, 10.720953], [5.356444, 0.045861, 8.683106], [2.772542, 0.049931, 7.006846], [7.685839, 13.011417, 16.65727], [1.203096, 15.17996, 14.633355], [6.34215, 15.158277, 18.361332], [6.473409, 15.185552, 12.678983], [3.902226, 15.190118, 10.717571], [1.346045, 15.19676, 8.679914], [6.601291, 15.202704, 7.004426], [5.267914, 1.707476, 21.844044], [3.09225, 1.468982, 21.836764], [2.647376, 0.704896, 23.902759], [3.003323, 15.868179, 23.877086], [5.231053, 7.466622, 21.819765], [3.05202, 7.222952, 21.825452], [2.624943, 6.508265, 23.920535], [3.084296, 4.351656, 23.962783], [2.659839, 3.627856, 21.875813], [0.480247, 3.379153, 21.808547], [0.043482, 2.637999, 23.892038], [0.47129, 0.476218, 23.866888], [-0.048251, 17.073778, 21.769534], [5.602039, 16.858274, 21.787589], [5.177962, 16.116255, 23.872881], [5.630042, 13.962728, 23.880757], [5.181197, 13.20125, 21.810581], [3.004649, 12.95544, 21.867303], [2.581065, 12.25819, 23.96421], [3.027219, 10.095249, 23.955027], [2.61459, 9.393892, 21.850601], [0.433369, 9.140799, 21.809863], [-0.002422, 8.416143, 23.899005], [0.449418, 6.25943, 23.900125], [0.023352, 5.53923, 21.806094], [5.676517, 5.296589, 21.81215], [5.264617, 4.585395, 23.917498], [5.703816, 2.423516, 23.93172], [2.576877, 15.123436, 21.794151], [0.392054, 14.903118, 21.781937], [-0.033949, 14.194756, 23.87909], [0.400976, 12.033362, 23.908479], [-0.025859, 11.300486, 21.81749], [5.630246, 11.04239, 21.858717], [5.20928, 10.331311, 23.955408], [5.660795, 8.172534, 23.917098]]}}, "notes_on_the_results": {"warnings": ["One barrier is too near zero for this method to settle the type of alignment."]}, "run_times": ["HSE06 bands of a free sheet in our DFT code, on 12×12 k-points (7 atoms): 84 s on 16 vCPUs (Intel Xeon).", "HSE06 bands of a free sheet with spin–orbit coupling in our DFT code, on 12×12 k-points (7 atoms): 1,118 s on 16 vCPUs (Intel Xeon).", "r²SCAN bands of a free sheet with spin–orbit coupling in our DFT code, on 24×24 k-points (7 atoms): 52 s on 16 vCPUs (Intel Xeon).", "relaxation in r²SCAN+rVV10, in our DFT code (92 atoms): 195 s on 16 vCPUs (Intel Xeon).", "single point in r²SCAN+rVV10, in our DFT code, 3 runs (36 to 92 atoms): 22 to 62 s each on 16 vCPUs (AMD EPYC, Intel Xeon)."]}